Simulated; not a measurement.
{"step": "BCl* + H* → HCl* + B*", "face": "Mo(111)", "about": "Part of a network of reactions for the thermal atomic layer deposition of Mo on itself. The slab was cut from the crystal at rev-vdW-DF2's lattice (a = 3.149 Å), and is 9.7 Å thick, with its lowest 50% of atoms held. In rev-vdW-DF2 its surface energy is 8% above that of the lowest face that was tried, (110). In rev-vdW-DF2's tests of this slab with Cl, CO and an adatom, a finer k-mesh than the energies' moved an energy of adsorption by up to 0.03 eV (1.5%), a wider cell (where the site was the same) by 0.010 eV (0.6%), and more held layers by 0.06 eV (3.7%), where the percentages are of those energies' mean size.", "method": "Plane-wave PAW DFT in our DFT code. rev-vdW-DF2 made the structures and vibrations, from starts that learned potentials proposed, and r²SCAN+rVV10, optB88-vdW and RPBE are single points on those structures. optB88-vdW is close kin to rev-vdW-DF2, so their agreement shows little, and RPBE has no dispersion, so it binds large fragments too weakly. A star marks what is adsorbed. Each fragment is alone in its cell on a clean face, where a film that grows is crowded and rough. Energies are electronic, with no zero-point energy unless they say so. The slab is Mo84, with its lowest 42 atoms held, in a cell of 1.20 nm² by 25 Å, with a dipole correction. Its k-mesh is 2×2 shifted for structures and 3×3 shifted for energies, which are extrapolated from a Gaussian smearing of 0.2 eV. Each energy had a search for lower electronic states. rev-vdW-DF2's also tested for a magnet, and the other methods have spin only where it found one. Reactants and products are each at their lowest found, and apart, from runs that aren't among those timed here.", "search": "The learned potential PET-MAD began 36 scans and 80 guesses with the bonds half made, and refined the lowest.", "known_errors": ["Against 9 binding energies of H, O and small molecules on Ru, Rh and Ir, derived from measurements, the mean absolute error was 0.33 eV (29% of the mean size) in rev-vdW-DF2, 0.49 (43%) in r²SCAN+rVV10, 0.33 (29%) in optB88-vdW and 0.29 (25%) in RPBE. In rev-vdW-DF2, all of them were too strong. RPBE's error is mostly that of NH₃ and two alkanes, which it binds too weakly or not at all. In rev-vdW-DF2, 7 differences between them of over 0.2 eV (0.61 on average) were 25% off, and 100% had the right sign. So rev-vdW-DF2 missed our pass mark (0.2 eV and 25%, with differences under 50% off and 85% right in sign). Trends between faces are barely tested. No measured case had a halogen, a precursor or a large ligand, or was on Mo or a compound.", "A random 162 steps were searched again on PET-MAD alone, about three times as hard and from another seed. In rev-vdW-DF2 its top was over 0.1 eV lower (about 14% of a typical barrier) in 24, and that much higher in 11. Only 10 of the lower ones were converged saddles that lead to the products, and those were at most 0.5 eV lower.", "As a test of the program alone, VASP made r²SCAN+rVV10 single points on the same structures for 1099 steps of smaller fragments without spin. Its barriers differed from our DFT code's by a mean 0.004 eV (0.6% of their mean size), and by at most 0.03."], "outcome": "Its barrier is unknown, which doesn't show that the step is slow. The search with the potential found no path from these reactants to these products.", "notes": ["HCl* has no energy, as it relaxed to Cl* + H*."], "run_times": ["a search for a fragment's poses with the learned potential PET-MAD (86 atoms): 158 s on 16 vCPUs (Intel Xeon).", "a search for a step's saddles with the learned potential PET-MAD (87 atoms): 3,595 s on 16 vCPUs (Intel Xeon)."]}